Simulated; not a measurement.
{"reaction": "SnH3(NHMe) → SnH3 + NHMe", "what": "Loss of NHMe from trihydrido(methylamido)tin as a radical, in the gas", "ligands": {"NHMe": "methylamido"}, "about": "Each species is calculated as one uncharged molecule in vacuum, in its lowest form found, whatever its form in a real solid, liquid or vapour. Molecules are chosen to fill series, and some have never been made.", "series": ["Loss of NHMe from MH3(NHMe) as a radical, in the gas", "Loss of X from SnH3X as a radical, in the gas", "Loss of NHMe from Sn(NHMe)Z3 as a radical, in the gas"], "method": {"program": "The DFT code, in Gaussian basis sets, with all electrons and scalar relativity (X2C).", "structures": "Shapes, conformers and spins were searched with the learned potential OrbMol-v2. The lowest few of each spin were then relaxed in PBE0-D3(BJ), which also gave the harmonic vibrations. That used x2c-TZVPPall on C and H, and the energies' basis on other atoms.", "energies": "Single points on those structures, each with a search for lower electronic states, in x2c-TZVPPall (quadruple zeta from K on) with added diffuse functions, and with no counterpoise correction. Open shells are unrestricted, and so is a singlet where that lowers it. Each species has the spin that is lowest in ωB97M-V, which is the main method. ωB97M(2) is a double hybrid.", "CCSD(T)": "On restricted Hartree–Fock orbitals, in x2c-TZVPPall, plus MP2's change on going to x2c-QZVPPall with added diffuse functions. Hf to Hg instead have cc-pwCVTZ-PP and cc-pwCVQZ-PP, with core potentials. The valence is correlated, with any shells just under it, and the rest is frozen. It isn't extrapolated to a complete basis.", "thermal_terms": "An ideal gas at 1 bar, of rigid rotors with PBE0-D3(BJ)'s unscaled harmonic vibrations. The entropy of modes under about 100 cm⁻¹ is damped by Grimme's formula. Only one conformer counts, so entropies and free energies of floppy molecules are rough. All the methods share these terms, and the spin–orbit shift.", "charges_and_bond_orders": "Intrinsic charges and spin populations come from the DFT code's own form of intrinsic atomic orbitals, and bond orders are Wiberg–Mayer indices in similar orbitals.", "spin_orbit_coupling": "Its shift is that of self-consistent two-component PBE0, in a triple-zeta basis with spin–orbit core potentials on heavy atoms. A light degenerate radical has its first-order lowering instead, and a free F, Cl or Br atom has its hydride's shift plus that lowering (an atom's from the DFT code's built-in PBE atom)."}, "check_against_measurements": "This reaction counts as unchecked, as the check had too few cases like it. On 36 measured main-group bond enthalpies (nearly all to H, halogens or alkyls, and none of them to Ga or In), ωB97M-V is off by a mean of 10 kJ/mol (3.1%), and passes the marks that were set beforehand.", "check_of_the_search": "Of 139 random reactions that were searched again, with 2.5 times the effort and other random starts, 0 of 263 species and 2 of 32 saddles came out over 4 kJ/mol lower. The largest fall in a barrier was 41 kJ/mol (13%). The reaction enthalpies moved by a mean of 0.1 kJ/mol (0.04%). That leaves out 1 whose repeat hadn't ended.", "products_less_reactants": {"enthalpy_at_298_K_kJ_per_mol": {"ωB97M-V": 273.8, "PBE0-D3(BJ)": 262.9, "r²SCAN-D4": 250.0, "ωB97M(2)": 282.3, "CCSD(T)": 279.4}, "agreement": "The 5 values agree on its sign. They span 32 kJ/mol, or 12% of ωB97M-V's.", "its_parts_kJ_per_mol": {"ωB97M-V electronic energy": 288.8, "spin–orbit shift": -0.4, "PBE0-D3(BJ) zero-point energy": -18.7, "heating to 298 K": 4.1}, "PBE0-D3(BJ)_entropy_at_298_K_J_per_mol_K": 156, "ωB97M-V_Gibbs_energy_at_1_bar_kJ_per_mol": {"298 K": 227, "500 K": 195, "700 K": 164}, "D3(BJ)_dispersion's_part_of_PBE0's_value_kJ_per_mol": 6.9}, "the_broken_bond_in_PBE0-D3(BJ)": {"ligand": "NHMe", "distances_Å": {"Sn–N": 2.03}, "bond_order": 0.85, "relaxed_force_constant_N_per_m": 264, "ligand's_intrinsic_charge_e": -0.37, "ligand's_Bader_charge_e": -0.53, "electronic_energy_to_part_the_unrelaxed_fragments_kJ_per_mol": 282, "their_relaxation_afterwards_kJ_per_mol": {"the rest": 0, "the ligand": -4}}, "ceilings_on_the_rate": {"method": "A rough ceiling, as no path was searched: the equilibrium constant, times the rate at which the two products would rejoin if every collision of hard spheres 5 Å across did so, and at most kT/h. A barrier to rejoining, a change of spin or the need to line up makes the real rate lower, perhaps by powers of ten. It's the forward rate alone, in the high-pressure limit, so a small molecule at a reactor's pressure can be far slower, and a surface far faster. The rates aren't checked against measurements, and an error of 10 kJ/mol changes one 8-fold at 300 °C. The methods share their entropies, whose error can be tenfold too, and isn't in the spread.", "200 °C": {"log10_of_the_rate_per_s": {"ωB97M-V": -12.1, "PBE0-D3(BJ)": -10.9, "r²SCAN-D4": -9.5, "ωB97M(2)": -13.1, "CCSD(T)": -12.8}, "spread_across_methods_in_powers_of_ten": 3.6, "in_ωB97M-V": {"set_by": "the products' parting", "ΔH_kJ_per_mol": 273, "log10_of_the_prefactor_of_exp(−ΔH/RT)_per_s": 18.0}}, "300 °C": {"log10_of_the_rate_per_s": {"ωB97M-V": -6.9, "PBE0-D3(BJ)": -5.9, "r²SCAN-D4": -4.7, "ωB97M(2)": -7.7, "CCSD(T)": -7.4}, "spread_across_methods_in_powers_of_ten": 2.9, "in_ωB97M-V": {"set_by": "the products' parting", "ΔH_kJ_per_mol": 272, "log10_of_the_prefactor_of_exp(−ΔH/RT)_per_s": 17.9}}, "400 °C": {"log10_of_the_rate_per_s": {"ωB97M-V": -3.2, "PBE0-D3(BJ)": -2.4, "r²SCAN-D4": -1.4, "ωB97M(2)": -3.9, "CCSD(T)": -3.7}, "spread_across_methods_in_powers_of_ten": 2.5, "in_ωB97M-V": {"set_by": "the products' parting", "ΔH_kJ_per_mol": 271, "log10_of_the_prefactor_of_exp(−ΔH/RT)_per_s": 17.8}}}, "species": [{"species": "SnH3(NHMe)", "name": "trihydrido(methylamido)tin", "formula": "CH7NSn", "spin": "singlet", "starts_relaxed": {"by the learned potential": 16, "by DFT, until clearly higher": 2}, "in_PBE0-D3(BJ)": {"bonds_to_the_centre": [{"ligand": "H", "count": 2, "distances_Å": {"Sn–H": 1.707}, "bond_order": 0.94, "relaxed_force_constant_N_per_m": 221, "ligand's_intrinsic_charge_e": -0.15}, {"ligand": "H", "count": 1, "distances_Å": {"Sn–H": 1.72}, "bond_order": 0.9, "relaxed_force_constant_N_per_m": 208, "ligand's_intrinsic_charge_e": -0.17}, {"ligand": "NHMe", "count": 1, "distances_Å": {"Sn–N": 2.03}, "bond_order": 0.85, "relaxed_force_constant_N_per_m": 264, "ligand's_intrinsic_charge_e": -0.37}], "angles_degrees": {"H–Sn–H": [109, 111, 113], "H–Sn–N": [106, 112]}, "centre's_charge_e": {"intrinsic": 0.83, "Bader": 1.59}, "dipole_moment_D": 0.75, "highest_filled_level_eV": -6.52, "orbital_gap_eV": 6.16, "zero_point_energy_kJ_per_mol": 193.4, "entropy_at_298_K_J_per_mol_K": 329, "strongest_harmonic_infrared_bands_[cm⁻¹,km/mol]": [[506, 108], [689, 110], [1892, 189], [1953, 268], [2977, 95]], "atoms_Å": "Sn 0.000 0.000 0.000; H -0.119 -0.185 -1.693; H -0.956 1.340 0.498; H 1.613 0.179 0.525; C -2.052 -2.121 0.551; N -0.670 -1.747 0.788; H -2.799 -1.474 1.033; H -2.256 -2.110 -0.522; H -2.232 -3.144 0.895; H -0.429 -1.847 1.764"}}, {"species": "SnH3", "name": "tin trihydride", "formula": "H3Sn", "spin": "doublet", "⟨S²⟩_in_ωB97M-V": 0.751, "starts_relaxed": {"by the learned potential": 16, "by DFT, until clearly higher": 3}, "in_PBE0-D3(BJ)": {"bonds_to_the_centre": [{"ligand": "H", "count": 3, "distances_Å": {"Sn–H": 1.716}, "bond_order": 0.96, "relaxed_force_constant_N_per_m": 209, "ligand's_intrinsic_charge_e": -0.13}], "angles_degrees": {"H–Sn–H": [110]}, "centre's_charge_e": {"intrinsic": 0.38, "Bader": 1.01}, "centre's_intrinsic_spin_population": 0.93, "dipole_moment_D": 0.27, "highest_filled_level_eV": -6.13, "orbital_gap_eV": 3.09, "zero_point_energy_kJ_per_mol": 46.1, "entropy_at_298_K_J_per_mol_K": 240, "strongest_harmonic_infrared_bands_[cm⁻¹,km/mol]": [[632, 93], [697, 132], [1870, 29], [1907, 440]], "atoms_Å": "Sn 0.000 0.000 0.000; H 1.246 -0.914 -0.747; H 0.474 1.646 0.113; H -0.314 -0.622 1.568"}}, {"species": "NHMe", "name": "methylaminyl radical", "formula": "CH4N", "smiles": "C[NH]", "spin": "doublet", "⟨S²⟩_in_ωB97M-V": 0.754}], "run_times": ["search over shapes, conformers and spins, with the learned potential OrbMol-v2, 3 runs (4 to 10 atoms): 15 to 23 s each on 4 vCPUs (AMD EPYC).", "PBE0-D3(BJ) relaxations and vibrations, in the DFT code, 3 runs (4 to 10 atoms): 23 to 130 s each on 4 vCPUs (AMD EPYC).", "single points in four functionals, with PBE0's charges and bond orders, in the DFT code, 3 runs (4 to 10 atoms): 15 to 70 s each on 4 vCPUs (AMD EPYC).", "PBE0 single points without and with spin–orbit coupling, in the DFT code, 3 runs (4 to 10 atoms): 5 to 9 s each on 4 vCPUs (AMD EPYC).", "CCSD(T) in a triple-zeta basis, and MP2 in a quadruple-zeta one, in the DFT code (10 atoms): 38 s on 8 vCPUs (AMD EPYC).", "CCSD(T) in a triple-zeta basis, and MP2 in a quadruple-zeta one, in the DFT code, 2 runs (4 to 6 atoms): 10 to 11 s each on 4 vCPUs (AMD EPYC).", "PBE0-D3(BJ) single points of the two unrelaxed fragments, in the DFT code (4 atoms): 3 s on 4 vCPUs (AMD EPYC)."]}